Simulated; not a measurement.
{"material": "amorphous Ti₀.₉Mg₀.₁O₁.₉ on InP", "family": "amorphous insulators on silicon, germanium and other cubic channels", "design": {"channel": "InP", "host": "Ti", "guest": "Mg", "share": 0.1, "nitrogen": 0}, "what": "one cell of amorphous Ti₀.₉Mg₀.₁O₁.₉", "formula": "Mg4Ti33O70", "method": "Quenched from the melt with the learned potential PET-MAD, which also gave the vibrations, and relaxed with its cell in r²SCAN (our DFT code). The gap with vibrations is from one snapshot, so its difference from the gap at rest is noisy. A gap is at Γ. It passes over one filled level for every 20 anions, and up to as many empty ones that are spread over fewer than ten atoms. Our DFT code is version 0.2.0, and VASP is version 6.6.1, in our patched build r10. PET-MAD gives forces in two ways, as the gradient of its energy and by a quicker direct prediction, which needn't agree with it. This cell was quenched with the gradient, and the glasses in the method's own check against measurements with the direct forces. The optical permittivity is from r²SCAN in VASP.", "check_against_measurements": {"summary": "This method failed its check, against internal photoemission from one group on 12 channels and photoemission from seven groups on silicon. Between channels, a change in the insulator's conduction edge over the channel's valence edge was 0.68 eV off (root mean square), where 0.5 was allowed and predicting no change gives 0.70. A change of insulator was 0.69 eV off for electrons, against 0.64, and 0.87 for holes, against 0.92. Without silica, both were about twice as far off as predicting no change. Against internal photoemission, the conduction edges of insulators other than silica lay 0.5 eV too low on silicon, on average, and 0.5 eV too high on germanium. Barriers for holes were 0.7 eV too high on average, and Al₂O₃'s and HfO₂'s on silicon 0.9 to 2.3 eV too high. Nine of the alloy channels weren't compared, SiGe among them. The channel's gap, which the barrier for electrons subtracts, is unchecked, as are the density, the permittivity and the bonds.", "properties": {}}, "caveats": ["By our own rule, a cell is partly crystallised if its cations' strongest Bragg peak is over half a perfect crystal's. Glassy ones have 0.15 to 0.4 of it, and some lie between.", "The hybrid's gaps of these glasses can miss those of real films by about 2 eV either way. Silica's is 9.9 eV against a measured 8.9 (Afanas'ev and Stesmans, 2000)."], "quench_ps": 14.4, "partly_crystallised": false, "density_g_cm3": 3.315, "optical_permittivity_zz": 4.525, "gap_ev": {"r2scan": 3.346, "hse06": 4.539, "dielectric_dependent_pbe0": 5.028, "dielectric_dependent_pbe0_with_vibrations": 4.766}, "cations": {"Mg": {"anions_around": 5.0, "median_bond_angstrom": 2.022}, "Ti": {"anions_around": 5.303, "median_bond_angstrom": 1.91}}, "largest_force_left_ev_angstrom": 0.037, "structure_from_learned_potential": {"lattice_angstrom": [[11.227, 0.0, 0.0], [0.0, 11.227, 0.0], [0.0, 0.0, 11.227]], "sites_fractional": [["O", 0.5925, 0.6488, 0.4734], ["O", 0.9864, 0.1548, 0.7092], ["O", 0.196, 0.3956, 0.125], ["O", 0.1585, 0.2399, 0.8985], ["O", 0.8614, 0.5521, 0.4574], ["O", 0.2307, 0.641, 0.6982], ["Ti", 0.9917, 0.466, 0.4149], ["Ti", 0.4377, 0.8497, 0.2671], ["Ti", 0.501, 0.6677, 0.0828], ["Ti", 0.4397, 0.943, 0.9676], ["Ti", 0.0487, 0.1808, 0.3427], ["Ti", 0.297, 0.3097, 0.2561], ["Ti", 0.4615, 0.5571, 0.3784], ["O", 0.9773, 0.8352, 0.9306], ["O", 0.8471, 0.5961, 0.0144], ["O", 0.3664, 0.6671, 0.4702], ["Ti", 0.9682, 0.511, 0.0922], ["O", 0.8788, 0.9546, 0.3277], ["O", 0.0694, 0.833, 0.4123], ["Ti", 0.3402, 0.0415, 0.6971], ["O", 0.1269, 0.5349, 0.4737], ["O", 0.0366, 0.0453, 0.9336], ["Ti", 0.8753, 0.98, 0.9409], ["Mg", 0.5967, 0.7326, 0.7957], ["O", 0.0286, 0.1891, 0.1679], ["O", 0.4505, 0.823, 0.8634], ["O", 0.6176, 0.6721, 0.9615], ["O", 0.4599, 0.6785, 0.6931], ["O", 0.6786, 0.9728, 0.2525], ["Ti", 0.9079, 0.1945, 0.5743], ["Ti", 0.6993, 0.5238, 0.9903], ["Ti", 0.2455, 0.556, 0.1424], ["O", 0.6926, 0.4728, 0.8406], ["Ti", 0.1213, 0.2676, 0.0598], ["O", 0.7815, 0.9025, 0.0635], ["O", 0.4023, 0.0874, 0.5528], ["O", 0.263, 0.1867, 0.1375], ["O", 0.4764, 0.6836, 0.2527], ["Ti", 0.1295, 0.896, 0.9531], ["O", 0.4156, 0.3089, 0.8357], ["O", 0.2109, 0.7618, 0.8889], ["O", 0.1014, 0.5883, 0.0363], ["Ti", 0.493, 0.7743, 0.5533], ["Ti", 0.7567, 0.0862, 0.363], ["O", 0.175, 0.6485, 0.2507], ["O", 0.8174, 0.1163, 0.0264], ["O", 0.9796, 0.3637, 0.0295], ["O", 0.6437, 0.2288, 0.8492], ["Mg", 0.861, 0.2534, 0.1355], ["O", 0.4152, 0.0222, 0.244], ["O", 0.2307, 0.4637, 0.8786], ["Mg", 0.8944, 0.6912, 0.8726], ["O", 0.6812, 0.1954, 0.2], ["O", 0.6066, 0.1435, 0.426], ["Ti", 0.1077, 0.7954, 0.2598], ["O", 0.008, 0.5842, 0.8054], ["O", 0.0276, 0.0838, 0.4811], ["O", 0.3555, 0.8725, 0.6359], ["O", 0.3927, 0.4518, 0.4789], ["O", 0.554, 0.0592, 0.014], ["O", 0.5772, 0.423, 0.3288], ["Ti", 0.8183, 0.8435, 0.2178], ["O", 0.7731, 0.7373, 0.7605], ["O", 0.7522, 0.3956, 0.102], ["O", 0.8064, 0.2956, 0.6437], ["O", 0.5057, 0.2917, 0.0687], ["O", 0.241, 0.1739, 0.7039], ["Ti", 0.6851, 0.0566, 0.1091], ["Ti", 0.3289, 0.7638, 0.7525], ["Ti", 0.6082, 0.3582, 0.1768], ["Ti", 0.7526, 0.6715, 0.4316], ["O", 0.2477, 0.4097, 0.6488], ["O", 0.4049, 0.2305, 0.3503], ["Ti", 0.2521, 0.0182, 0.1866], ["Ti", 0.4637, 0.0761, 0.4047], ["O", 0.352, 0.6281, 0.0423], ["Ti", 0.2664, 0.3352, 0.7889], ["O", 0.8699, 0.1925, 0.3223], ["Ti", 0.6782, 0.3424, 0.7322], ["O", 0.4873, 0.8944, 0.4207], ["O", 0.2804, 0.8513, 0.2606], ["O", 0.7352, 0.7176, 0.2775], ["Ti", 0.5079, 0.2094, 0.9221], ["O", 0.9826, 0.3113, 0.4749], ["O", 0.2915, 0.9767, 0.0112], ["Ti", 0.9585, 0.9295, 0.4827], ["O", 0.8075, 0.0638, 0.5223], ["O", 0.4333, 0.0658, 0.8288], ["O", 0.4905, 0.843, 0.0997], ["O", 0.5701, 0.3507, 0.6272], ["O", 0.9725, 0.4749, 0.2517], ["O", 0.3525, 0.4752, 0.2522], ["O", 0.5697, 0.5157, 0.1051], ["Ti", 0.2641, 0.5411, 0.5565], ["O", 0.1645, 0.3002, 0.3435], ["O", 0.7914, 0.973, 0.8087], ["O", 0.9462, 0.897, 0.6404], ["Ti", 0.7852, 0.8674, 0.6722], ["Ti", 0.1485, 0.6001, 0.8576], ["Mg", 0.5177, 0.3189, 0.4669], ["O", 0.1213, 0.9065, 0.1217], ["O", 0.9566, 0.7614, 0.2024], ["O", 0.1629, 0.0613, 0.3074], ["O", 0.1985, 0.9696, 0.7854], ["O", 0.8058, 0.8045, 0.5012], ["O", 0.6119, 0.8478, 0.6379], ["Ti", 0.1109, 0.1132, 0.7961]]}, "structure_after_r2scan": {"lattice_angstrom": [[11.504, 0.147, -0.096], [0.147, 11.194, -0.147], [-0.096, -0.147, 10.882]], "sites_fractional": [["O", 0.5928, 0.648, 0.4684], ["O", 0.9727, 0.1673, 0.7125], ["O", 0.1759, 0.3983, 0.1271], ["O", 0.1537, 0.2503, 0.8977], ["O", 0.859, 0.5519, 0.4638], ["O", 0.2446, 0.6362, 0.6945], ["Ti", 0.9914, 0.4706, 0.4218], ["Ti", 0.4299, 0.8432, 0.2713], ["Ti", 0.5014, 0.665, 0.0748], ["Ti", 0.4394, 0.9438, 0.9782], ["Ti", 0.0548, 0.1878, 0.3573], ["Ti", 0.2935, 0.3115, 0.2622], ["Ti", 0.4588, 0.5542, 0.3719], ["O", 0.986, 0.8427, 0.9253], ["O", 0.858, 0.5892, 0.0126], ["O", 0.3708, 0.6622, 0.4706], ["Ti", 0.9817, 0.5081, 0.0904], ["O", 0.8797, 0.9552, 0.327], ["O", 0.072, 0.8327, 0.4099], ["Ti", 0.3272, 0.0389, 0.6973], ["O", 0.1236, 0.5457, 0.4704], ["O", 0.0382, 0.0585, 0.9407], ["Ti", 0.8826, 0.9863, 0.941], ["Mg", 0.6077, 0.7377, 0.7997], ["O", 0.0182, 0.1986, 0.1888], ["O", 0.4558, 0.8197, 0.8733], ["O", 0.6276, 0.6749, 0.9671], ["O", 0.4728, 0.6748, 0.6963], ["O", 0.6808, 0.9717, 0.2517], ["Ti", 0.8982, 0.1982, 0.565], ["Ti", 0.7082, 0.5253, 0.994], ["Ti", 0.2492, 0.5516, 0.1227], ["O", 0.6985, 0.4711, 0.8401], ["Ti", 0.1129, 0.2634, 0.0645], ["O", 0.7898, 0.9039, 0.0589], ["O", 0.3965, 0.0845, 0.5559], ["O", 0.2513, 0.1871, 0.1413], ["O", 0.4723, 0.677, 0.2487], ["Ti", 0.1333, 0.9041, 0.9458], ["O", 0.4088, 0.3026, 0.8302], ["O", 0.2147, 0.7667, 0.8844], ["O", 0.1015, 0.5937, 0.0243], ["Ti", 0.5006, 0.7718, 0.5563], ["Ti", 0.7531, 0.0805, 0.3755], ["O", 0.1848, 0.6462, 0.2377], ["O", 0.8204, 0.1192, 0.0301], ["O", 0.9725, 0.3576, 0.0281], ["O", 0.6363, 0.2235, 0.8365], ["Mg", 0.8576, 0.2589, 0.1395], ["O", 0.4104, 0.0159, 0.244], ["O", 0.2354, 0.4676, 0.8817], ["Mg", 0.9049, 0.6931, 0.8746], ["O", 0.6885, 0.1975, 0.2052], ["O", 0.6023, 0.1394, 0.4356], ["Ti", 0.1089, 0.7924, 0.2535], ["O", 0.0169, 0.5932, 0.7883], ["O", 0.0255, 0.0803, 0.4902], ["O", 0.357, 0.8678, 0.6425], ["O", 0.3812, 0.4435, 0.4604], ["O", 0.5598, 0.0539, 0.0107], ["O", 0.5753, 0.421, 0.3299], ["Ti", 0.8215, 0.8401, 0.2154], ["O", 0.7791, 0.7437, 0.7664], ["O", 0.7485, 0.3941, 0.1027], ["O", 0.7892, 0.2982, 0.6241], ["O", 0.5066, 0.2837, 0.0657], ["O", 0.2281, 0.1741, 0.6984], ["Ti", 0.6907, 0.0572, 0.1091], ["Ti", 0.3413, 0.7553, 0.7557], ["Ti", 0.607, 0.3577, 0.1726], ["Ti", 0.7498, 0.6689, 0.4273], ["O", 0.2453, 0.4076, 0.6413], ["O", 0.4055, 0.2259, 0.348], ["Ti", 0.2478, 0.0155, 0.1943], ["Ti", 0.4625, 0.0743, 0.4074], ["O", 0.3568, 0.6265, 0.0275], ["Ti", 0.262, 0.3357, 0.7861], ["O", 0.8619, 0.1922, 0.3646], ["Ti", 0.6717, 0.343, 0.7279], ["O", 0.4879, 0.8912, 0.4242], ["O", 0.2761, 0.8509, 0.2684], ["O", 0.7404, 0.7115, 0.2671], ["Ti", 0.5058, 0.2031, 0.9134], ["O", 0.9919, 0.3171, 0.4855], ["O", 0.2905, 0.9754, 0.0153], ["Ti", 0.9614, 0.9288, 0.4851], ["O", 0.8065, 0.0494, 0.5356], ["O", 0.4215, 0.0615, 0.8317], ["O", 0.4911, 0.8399, 0.107], ["O", 0.5593, 0.3674, 0.6282], ["O", 0.9712, 0.4767, 0.2546], ["O", 0.3551, 0.4685, 0.2321], ["O", 0.5707, 0.5128, 0.0976], ["Ti", 0.264, 0.5368, 0.5471], ["O", 0.1691, 0.3069, 0.3555], ["O", 0.7966, 0.9829, 0.8063], ["O", 0.9482, 0.8853, 0.6436], ["Ti", 0.7899, 0.8701, 0.6716], ["Ti", 0.153, 0.6059, 0.8485], ["Mg", 0.5169, 0.317, 0.4639], ["O", 0.1212, 0.9118, 0.1251], ["O", 0.96, 0.76, 0.1956], ["O", 0.1708, 0.0707, 0.3229], ["O", 0.1873, 0.9762, 0.785], ["O", 0.8027, 0.8025, 0.4959], ["O", 0.6146, 0.8461, 0.6416], ["Ti", 0.1009, 0.1239, 0.7935]]}, "run_times": ["r²SCAN and HSE06 on the channel's crystal in our DFT code (8 atoms): 28 s on 16 vCPUs (AMD EPYC).", "melt and quench of the insulator on the channel with PET-MAD, 10 runs (245 atoms): 713 to 1,335 s each on 16 vCPUs (AMD EPYC, Intel Xeon).", "r²SCAN relaxation of the stack in our DFT code, 10 runs (245 atoms): 206 to 483 s each on 16 vCPUs (AMD EPYC, Intel Xeon).", "melt, quench and vibrations of the glass with PET-MAD, on its energy's gradient, 6 runs (107 atoms): 3,519 to 4,189 s each on 4 vCPUs (AMD EPYC).", "r²SCAN relaxation of the glass in our DFT code, 6 runs (107 atoms): 261 to 905 s each on 16 vCPUs (AMD EPYC, Intel Xeon).", "levels of the glass in our DFT code, once with HSE06 and twice with dielectric-dependent PBE0, 6 runs (107 atoms): 332 to 819 s each on 16 vCPUs (AMD EPYC, Intel Xeon)."]}